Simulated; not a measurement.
{"formula": "TaO2Cl", "space_group": "Cmcm", "property": "refractive index and optical absorption", "method": {"name": "r²SCAN+rVV10 by independent particles, moved to HSE06's gap, without excitons, local fields, phonons or spin–orbit coupling", "program": "dft", "known_error": "In our tests on 54 crystals with direct gaps over 1.2 eV, it missed the refractive index measured below the gap by 3% on average, while Abbe numbers were about a quarter too high, and absorption near the edge was often only half the measured."}, "notes": ["Local fields would lower the index and the absorption most for light polarised perpendicular to its layers. In our tests on four layered semiconductors, that index less the one within the layers was 0.2 to 0.6 too high, so a large birefringence may be half the real one, and a small one many times too small or of the wrong sign.", "The onsets share the error of HSE06's gap. In our tests on 25 oxides of early transition metals to which it gave 2 to 4 eV, HSE06 missed the measured gap, mostly an edge of absorption, by 0.4 eV on average, and was usually too wide.", "Coordinates of k are in the reciprocal axes of the conventional cell.", "The remaining notes are on the crystal's structure and ground state.", "The gap in r²SCAN+rVV10 is typically 20 to 30% too narrow, by our tests."], "structure": {"cell": {"a": 3.805, "b": 18.129, "c": 3.657}, "sites": [["Ta", "4c", 0, 0.0792, 0.25], ["O", "4c", 0, 0.5908, 0.25], ["O", "4c", 0, 0.9657, 0.25], ["Cl", "4c", 0, 0.8173, 0.25]], "relaxed_in": "r²SCAN+rVV10", "starting_structure": "a calculated one from the Open Quantum Materials Database"}, "values": {"refractive_index_at_long_wavelengths": 2.14, "electronic_permittivity": 4.57, "refractive_index_at_589_nm": 2.2, "refractive_index_at_589_nm_by_polarisation": {"along a": 2.32, "along b": 2.1, "along c": 2.19}, "birefringence_at_long_wavelengths": 0.189, "birefringence_at_589_nm": 0.228, "abbe_number": 23, "onset_of_direct_absorption_at_1_per_μm_eV": 3.97, "onset_above_band_gap_eV": 0.36, "onset_of_direct_absorption_at_10_per_μm_eV": 4.36, "direct_absorption_at_589_nm_per_μm": 0, "efficiency_of_an_ideal_solar_cell_0.5_μm_thick_by_direct_absorption_percent": 0.2}, "ground_state": {"method": "r²SCAN+rVV10", "program": "dft", "energy_above_hull_meV_per_atom": 9, "magnetic_order": "none"}, "notes_on_the_results": {"notes": ["Every transition is moved up by 0.91 eV, which makes the least direct gap 3.60 eV, as in HSE06. That is also its band gap.", "The transition across r²SCAN+rVV10's least direct gap, at the zone-boundary point k = (0, 1, 0), is weak: its Kane energy 2|p|²/m is 0.16 eV, as a mean over polarisations (0.00 along a, 0.00 along b and 0.48 along c). The first transition at that point whose mean Kane energy is 1 eV or more lies 0.63 eV higher.", "Direct absorption that is under 1 per μm, but can still matter in a thick piece, begins at the least direct gap of 3.60 eV.", "Some polarisation reaches 1 per μm at 3.92 eV, and at 4.12 eV all of them do, a spread of 0.19 eV. By axis, it is first reached at 4.12 eV along a, 4.01 eV along b and 3.92 eV along c.", "Up to 11 eV, the mean ε₂, smoothed by 0.1 eV, has a peak of 5.6 at 7.7 eV."]}, "run_times": {"this_property": ["HSE06 single point with band energies (8 atoms, 100 k-points, bands at 5 k-points): 9 s on 16 vCPUs (AMD EPYC).", "r²SCAN+rVV10 single point with independent-particle optics (8 atoms, 128 k-points, 32-point k-mesh for the optics, 69 bands, k·p interpolation between the k-points): 55 s on 4 vCPUs (Intel Xeon).", "r²SCAN+rVV10 single point with independent-particle optics (8 atoms, 128 k-points, 1 k-point for the optics, 24 empty bands): 18 s on 4 vCPUs (Intel Xeon).", "Together these used 7.3 vCPU-minutes."]}}